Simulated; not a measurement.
{"material": "amorphous Si₇₇Ca₂₃ oxynitride with 52% N", "nominal_atomic_percent": {"Ca": 9.56, "N": 30.38, "O": 28.04, "Si": 32.02}, "how_its_cells_were_made": "The learned potential PET-MAD-S 1.6 cooled 6 melts of about 99 atoms (starting temperature 3600 to 4200 K) at 80 to 92 K/ps, with its pressure corrected to DFT's, to 45% of their starting temperature, and then to 300 K in a few ps. VASP, in r²SCAN+rVV10 without spin, then relaxed each glass's atoms and volume at 0 K. Springs kept the hot anions from pairing. So fast a quench leaves more disorder than a real glass has, and the composition may really crystallise or unmix.", "cell": "Number 4 of 6. One cell's values scatter about the glass's.", "atoms_in_the_cell": {"Ca": 10, "N": 30, "O": 27, "Si": 31}, "structure": {"method": "A learned potential's quench, last relaxed in r²SCAN+rVV10 by our DFT code.", "cubic_cell_side_angstrom": 10.7, "positions_angstrom": {"Ca": [[3.52, 10.48, 7.5], [6.83, 5.65, 1.4], [4.45, 7.49, 5.67], [9.58, 3.94, 10.18], [9.94, 0.71, 7.16], [3.88, 0.06, 1.29], [3.16, 4.87, 4.03], [10.28, 3.77, 4.29], [7.75, 9.27, 0.09], [4.73, 7.7, 9.31]], "N": [[6.14, 1.74, 2.11], [2.17, 0.16, 3.43], [3.84, 2.71, 1.15], [10.61, 1.69, 2.95], [8.99, 5.43, 8.46], [1.48, 3.94, 2.31], [2.35, 6.35, 5.78], [10.56, 5.99, 3.12], [3.76, 8.4, 3.32], [8.62, 4.04, 5.98], [5.99, 9.82, 2.23], [0.5, 8.02, 9.79], [3.74, 1.81, 6.34], [0.94, 2.0, 5.45], [2.08, 2.79, 10.19], [1.09, 8.28, 4.11], [8.09, 6.84, 6.12], [4.31, 1.11, 9.61], [10.24, 1.87, 9.47], [0.09, 8.27, 1.48], [6.15, 3.19, 5.19], [6.97, 3.71, 10.69], [7.91, 9.64, 6.04], [1.01, 10.69, 10.41], [2.86, 8.7, 0.65], [8.22, 0.28, 3.44], [5.82, 0.53, 4.86], [8.57, 6.89, 0.15], [8.99, 8.19, 3.82], [5.38, 4.47, 2.74]], "O": [[8.58, 2.36, 1.45], [6.35, 7.8, 4.09], [5.7, 9.56, 9.89], [0.3, 5.65, 0.46], [9.3, 0.06, 0.97], [7.5, 5.57, 3.78], [5.98, 0.24, 7.69], [2.04, 3.87, 7.01], [1.56, 6.05, 8.36], [7.86, 7.98, 8.54], [2.5, 6.27, 2.03], [4.56, 3.97, 9.45], [10.66, 5.45, 6.3], [9.15, 10.15, 9.13], [5.8, 8.24, 7.15], [5.05, 5.56, 5.1], [7.01, 1.04, 10.25], [6.64, 3.54, 7.9], [10.34, 10.46, 4.95], [7.81, 1.56, 6.56], [5.06, 7.31, 1.6], [1.72, 1.29, 7.93], [4.07, 2.41, 3.73], [2.86, 8.4, 8.37], [6.41, 5.9, 9.39], [2.74, 9.1, 5.67], [0.64, 8.17, 7.01]], "Si": [[10.26, 7.15, 0.24], [3.85, 2.63, 10.07], [0.8, 0.91, 4.14], [4.95, 2.91, 2.43], [3.37, 7.63, 1.8], [1.23, 9.04, 0.3], [7.32, 3.17, 6.43], [0.97, 5.5, 1.98], [6.09, 4.68, 4.27], [9.06, 5.43, 6.78], [7.83, 7.06, 4.44], [5.43, 8.42, 2.87], [6.53, 0.39, 3.21], [8.9, 9.79, 4.54], [9.97, 0.33, 10.17], [6.19, 4.22, 9.29], [1.19, 1.5, 9.5], [10.53, 7.68, 3.12], [2.44, 9.36, 4.0], [2.21, 3.08, 1.17], [8.05, 6.52, 9.26], [2.15, 2.29, 6.55], [5.78, 0.37, 9.35], [4.84, 2.0, 5.13], [1.5, 5.38, 6.87], [1.4, 7.68, 8.42], [7.11, 2.21, 0.73], [7.41, 8.18, 6.97], [9.27, 1.08, 2.29], [6.82, 0.27, 6.27], [1.54, 7.83, 5.68]]}}, "density": {"method": "The volume that VASP's r²SCAN+rVV10 gave after the learned potential's quench.", "known_error": "It was 4% from the measured density (root mean square) in 45 oxide glasses and dense films.", "g_per_cm3": 2.88}, "thermal_conductivity": {"method": "Calculated by the harmonic theory of Allen and Feldman, in r²SCAN+rVV10 without spin, by our plane-wave PAW DFT code. That relaxed the cell's atoms again at its volume, to 0.003 eV/Å, and found its force constants by perturbation theory, at 500 eV and Γ. They were interpolated to 4×4×4 wavevectors, with the long-ranged forces of the Born charges. A mode's diffusivity sums its couplings to the others by the heat flux, and we gave that sum's delta function a Gaussian's standard deviation of 1.6 meV, which is four spacings of the lower half of the modes. The modes have Bose–Einstein statistics, and the structure is frozen at every temperature. Anharmonicity, the long free paths of sound waves, any electrons' heat and a film's interfaces are left out.", "known_error": "It usually reads low, and it failed its check on films. For about 55 bulk oxide glasses at room temperature, it gave a median 0.8 of the measured value, and 0.65 to 1.1 for eight in ten. About a quarter of those were measured as diffusivities, which we multiplied by our own heat capacities. For 19 oxide and nitride films the median was 0.8 too, but that range was 0.5 to 1.6, and it predicted the changes between one laboratory's films no better than assuming none. In–Zn and In–Ga–Zn oxides read 0.45 to 0.75, and no oxide of Hf or Zr could be checked. Other temperatures are nearly unchecked, and the cold values can be much lower still, as Si₃N₄'s was at 100 K.", "at_300_k_w_per_m_k": 0.995, "along_x_y_and_z_at_300_k_w_per_m_k": [0.965, 1.01, 1.01], "by_temperature_w_per_m_k": {"100 K": 0.434, "150 K": 0.646, "200 K": 0.8, "250 K": 0.912, "300 K": 0.995, "400 K": 1.11, "500 K": 1.18, "600 K": 1.22}}, "dielectric_response": {"method": "Perturbation theory in r²SCAN+rVV10 by our DFT code, on a shifted 2×2×2 mesh, with the ions' part from the harmonic modes at Γ. One soft mode can dominate that part in a cell.", "known_error": "These weren't themselves checked against measurements. In 356 oxide cells both constants were a median 2% above those of a method in VASP, whose static constant erred by about 25% against measured oxides. That one was 1.6 to 1.8 times too high for five of nine films with much La or Zr, and only 0.4 to 0.6 of the four highest measured constants, those of Nb₂O₅, SrTa₂O₆, LaLuO₃ and a bismuth borate.", "electronic_dielectric_constant": 3.34, "static_dielectric_constant": 8.82, "mean_born_charges_e": {"Ca": 2.43, "N": -2.27, "O": -1.96, "Si": 3.12}}, "run_times": ["r²SCAN+rVV10 relaxation, perturbation theory with a field and Allen–Feldman sums in our DFT code (98 atoms): 336 s on 16 vCPUs (AMD EPYC)."]}